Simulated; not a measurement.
{"formula": "LaS2", "space_group": "P2_1/c", "property": "quasiparticle band gap", "method": {"name": "G₀W₀ from r²SCAN, without phonons or spin–orbit coupling, but for the values that name the coupling", "program": "dft", "known_error": "In our tests on 44 semiconductors without heavy atoms, none an oxide, G₀W₀ from r²SCAN missed the measured band gap by 0.15 eV on average, and was more often too wide."}, "notes": ["For the gap with spin–orbit coupling, each band edge is moved as the coupling moves it in r²SCAN.", "The DFT code gives the quasiparticle levels, and our own scripts extrapolate them in plane waves and k-points and interpolate them onto a denser mesh of k-points.", "Coordinates of k are in the reciprocal axes of the conventional cell."], "structure": {"cell": {"a": 8.215, "b": 4.15, "c": 8.227, "beta": 90.09}, "sites": [["La", "4e", 0.2232, 0.2081, 0.3695], ["S", "4e", 0.1347, 0.7351, 0.1261], ["S", "4e", 0.4973, 0.65, 0.3954]], "relaxed_in": "r²SCAN", "starting_structure": "a calculated one from the Materials Project"}, "values": {"band_gap_eV": 1.58, "gap_type": "indirect", "valence_top_at": "zone-boundary point k = (0.5, 0.5, −0.5)", "conduction_bottom_at": "Γ", "least_direct_gap_eV": 2.16, "least_direct_gap_at": "Γ", "numerical_error_eV": 0.06, "quasiparticle_weight_at_valence_top": 0.76, "quasiparticle_weight_at_conduction_bottom": 0.8, "gap_between_the_same_states_in_r²SCAN_eV": 0.94, "gap_between_the_same_states_with_bare_exchange_eV": 6.9, "band_gap_with_spin_orbit_eV": 1.57, "least_direct_gap_with_spin_orbit_eV": 2.16}, "ground_state": {"method": "r²SCAN", "program": "dft", "energy_above_hull_meV_per_atom": 0, "band_gap_eV": 0.94, "magnetic_order": "none"}, "notes_on_the_results": {"notes": ["On 48 k-points, with the screening and the empty bands cut off at 100 eV, G₀W₀'s gap is an unconverged 1.38 eV. Extrapolating the mesh, from 18 and 48 points, changes that by 0.00 eV. Extrapolating the basis, by runs with harder PAW files and cutoffs of up to 260 eV on a coarser mesh, and by a remainder that is fitted to higher cutoffs in small cells, changes it by +0.20 eV. An edge lies between the mesh's points, where the correction is interpolated. The numerical error is about ±0.06 eV, mostly from the basis.", "Spin–orbit coupling changes r²SCAN's gap by under 0.02 eV."]}, "run_times": {"this_property": ["G₀W₀@r²SCAN quasiparticle energies with their ground state, 4 runs (12 atoms): from 26 s (2 k-points, 683 bands, 100 eV screening cutoff) to 2.4 min (18 k-points, 683 bands, 100 eV screening cutoff) on 4 vCPUs (Intel Xeon), summing to 4.3 min.", "G₀W₀@r²SCAN quasiparticle energies with their ground state, 2 runs (12 atoms): 57 s (2 k-points, 2,716 bands, 260 eV screening cutoff) and 2.7 min (48 k-points, 683 bands, 100 eV screening cutoff) on 16 vCPUs (Intel Xeon).", "r²SCAN single point with band energies (12 atoms, 80 k-points, bands at 18 k-points): 19 s on 4 vCPUs (Intel Xeon).", "r²SCAN+SOC single point with band energies (12 atoms, 60 k-points, with a search for the band edges over many further k-points): 27 s on 16 vCPUs (Intel Xeon).", "Together these used 85 vCPU-minutes."]}}